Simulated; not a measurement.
{"material": "amorphous Si₂₇Ge₁₈Te₅₀Se₅", "family": "infrared chalcogenide glasses", "design": {"base": "Te", "second": "Se", "second_percent": 5, "third": "Ge", "third_percent": 18, "fourth": "Si", "fourth_percent": 27}, "nominal_atomic_percent": {"Ge": 18.0, "Se": 5.0, "Si": 27.0, "Te": 50.0}, "method": "One cell of this glass, which learned potentials quenched from the melt and DFT then relaxed. One cell's values scatter about the glass's. The melts were cooled under a load, which was chosen to bring six trial glasses near their measured densities. So fast a quench leaves more disorder than a real glass has, and the composition may really crystallise or unmix. VASP then calculated the cells in r²SCAN+rVV10 at one k-point, without spin. A cell counts as relaxed if no force is over 0.15 eV/Å. A learned potential proposes how the ions follow a strain or a field, and directions in which it slides are pinned. That can leave one cell's modulus a fifth too high. The moduli are Voigt's averages, an upper bound. Neighbours are counted within 0.4 Å of the sum of their covalent radii but not across four-membered rings, and their means are over the atoms. The mean bond length averages each kind of bond's median. The formation energy is from the elements' crystals and molecules, whose runs had their own cutoff and k-meshes, with no correction. The electrons' responses are plain r²SCAN's. The spectrum is of independent electrons on a finer mesh, with the empty bands raised by HSE06's shift. Tauc's line is fitted where α is 100,000 to 400,000 per cm. The index is at 1550 nm, from that spectrum alone. The index leaves out the defects' absorption, below the Tauc gap or under 0.25 eV in r²SCAN. A nearly gapless cell's index can be a fifth from the others'.", "check_against_measurements": {"summary": "Against measurements on chalcogenide films and glasses, this method's mean error, and its root-mean-square error in a change, were: density 3% low and 4% (32 cases, and 1 with no value); Young's modulus 14% low and 20% (32 cases); index 7% high and 11% (18 cases); dielectric constant κ 4% high and 24% (8 cases, and 2 with no value); Tauc gap 22% low and 29% (27 cases). Over amorphous materials of all sorts, they were 1% high and 2% for 50 bond lengths, and 1% high and 13% for 53 coordination numbers. Between like materials the Tauc gap did no better than predicting no change. There were too few cases to judge dielectric constant κ. No formation energy or thermal conductivity was compared.", "properties": {"density": {"bar": "met", "least_change_taken_as_resolved": "10%"}, "Young's modulus": {"bar": "missed, with an error in a change of 20%, against a bar of 13% and 44% for predicting no change", "least_change_taken_as_resolved": "22%"}, "refractive index": {"bar": "missed, with an error in a change of 11%, against a bar of 3.5% and 22% for predicting no change", "least_change_taken_as_resolved": "13%"}, "mean bond length": {"bar": "missed, with an error in a change of 2.7% among films, against a bar of 2% and 22% for predicting no change", "least_change_taken_as_resolved": "4%"}, "mean coordination number": {"bar": "missed, with an error in a change of 13% (15% among films), against a bar of 10% and 69% for predicting no change", "least_change_taken_as_resolved": "17%"}}, "failed": {"Tauc gap, between like materials": "an error in a change of 29%, against a bar of 9% and 24% for predicting no change"}}, "atoms_in_the_cell": {"Ge": 18, "Se": 5, "Si": 27, "Te": 50}, "density_g_per_cm3": 4.462, "youngs_modulus_gpa": 21.129, "mean_coordination": 2.9, "mean_bond_length_angstrom": 2.541, "formation_energy_ev_per_atom": 0.015, "refractive_index": 3.371, "tauc_gap_ev": 0.871, "bulk_modulus_gpa": 15.948, "shear_modulus_gpa": 8.259, "hse06_gap_between_levels_at_gamma_ev": 0.556, "failures": ["It gave no response to a field. Its ε∞ was very uneven or far too large, as a level in the gap can make it, and is left out."], "structure_from_the_learned_potential": {"cubic_cell_side_angstrom": 14.821, "positions_angstrom": {"Ge": [[1.465, 0.057, 8.455], [1.319, 6.144, 8.739], [11.185, 5.267, 11.07], [10.559, 2.303, 8.738], [12.764, 5.88, 6.754], [10.537, 8.208, 12.676], [3.821, 5.984, 2.433], [2.466, 7.727, 11.93], [4.433, 9.007, 0.074], [2.223, 4.395, 5.181], [0.639, 9.28, 3.264], [2.643, 12.365, 1.517], [10.973, 3.059, 12.416], [6.198, 10.103, 11.8], [8.614, 11.117, 9.267], [5.271, 9.916, 3.794], [11.682, 9.331, 3.906], [12.279, 12.068, 0.542]], "Se": [[3.423, 2.763, 0.876], [12.246, 1.026, 12.092], [5.884, 9.291, 6.008], [1.536, 9.975, 11.506], [0.57, 4.151, 3.407]], "Si": [[14.038, 1.505, 13.406], [2.957, 13.039, 7.944], [5.489, 4.562, 3.62], [4.752, 1.272, 12.148], [14.673, 2.029, 3.796], [12.203, 3.404, 1.095], [1.899, 2.954, 10.927], [9.68, 4.013, 7.284], [11.469, 1.326, 5.472], [1.308, 4.125, 7.393], [13.037, 1.481, 2.208], [13.836, 3.725, 7.217], [13.7, 1.789, 5.893], [2.611, 10.118, 9.529], [10.919, 8.091, 0.288], [7.773, 10.539, 5.54], [7.4, 3.939, 6.72], [3.428, 1.58, 2.854], [9.268, 11.749, 12.927], [1.078, 1.012, 12.057], [4.872, 1.432, 6.261], [11.906, 5.629, 2.065], [2.23, 2.372, 8.681], [4.544, 2.242, 8.416], [10.925, 10.47, 11.887], [4.084, 2.951, 4.622], [5.571, 1.902, 0.896]], "Te": [[14.198, 14.771, 0.549], [2.877, 6.849, 4.828], [14.065, 3.893, 14.231], [5.266, 14.726, 2.421], [0.141, 14.089, 10.526], [4.395, 13.758, 5.955], [14.322, 7.734, 7.785], [2.994, 14.678, 13.236], [5.75, 7.912, 2.106], [7.33, 1.58, 5.836], [7.101, 3.59, 1.914], [11.305, 14.816, 3.334], [2.864, 10.979, 3.901], [7.174, 5.805, 5.049], [10.474, 10.183, 1.656], [10.03, 2.756, 0.041], [10.485, 3.595, 4.911], [1.966, 8.149, 0.168], [7.978, 12.891, 11.104], [9.787, 8.989, 5.704], [11.189, 10.736, 9.415], [12.802, 7.23, 11.748], [5.711, 4.451, 8.546], [7.97, 12.452, 7.139], [7.21, 11.548, 3.296], [8.999, 2.298, 10.82], [13.653, 10.911, 4.502], [4.044, 3.678, 12.023], [13.074, 10.81, 13.074], [4.745, 11.54, 0.101], [1.56, 0.201, 3.775], [9.568, 6.41, 1.612], [10.567, 6.194, 8.194], [10.493, 0.085, 7.425], [13.293, 7.264, 0.712], [0.715, 10.554, 0.753], [5.499, 0.432, 9.862], [4.358, 11.932, 9.736], [12.883, 6.813, 4.207], [14.393, 14.344, 6.751], [13.022, 2.949, 9.454], [7.359, 8.904, 9.645], [5.18, 7.696, 12.778], [0.522, 5.091, 11.068], [10.111, 13.453, 14.519], [3.484, 7.7, 9.079], [8.941, 6.259, 12.12], [6.785, 1.133, 13.611], [1.344, 11.095, 7.553], [7.929, 9.859, 13.918]]}}, "structure_relaxed_by_dft": {"cubic_cell_side_angstrom": 14.873, "positions_angstrom": {"Ge": [[1.486, 0.094, 8.544], [1.308, 6.173, 8.781], [10.967, 5.212, 10.965], [10.544, 2.401, 8.875], [12.802, 5.906, 6.736], [10.514, 8.183, 12.637], [3.775, 5.99, 2.449], [2.586, 7.648, 11.891], [4.435, 8.989, 0.02], [2.198, 4.428, 5.265], [0.687, 9.277, 3.209], [2.577, 12.348, 1.526], [10.992, 3.142, 12.592], [6.407, 10.244, 11.726], [8.814, 11.201, 9.174], [5.263, 9.881, 3.787], [11.752, 9.347, 3.834], [12.407, 12.058, 0.503]], "Se": [[3.354, 2.753, 0.917], [12.284, 1.067, 12.213], [5.913, 9.337, 6.015], [1.458, 9.841, 11.516], [0.573, 4.152, 3.46]], "Si": [[14.085, 1.547, 13.493], [3.012, 13.145, 8.062], [5.416, 4.568, 3.649], [4.796, 1.307, 12.196], [14.698, 2.05, 3.908], [12.259, 3.409, 1.17], [1.929, 3.005, 11.002], [9.695, 4.053, 7.315], [11.482, 1.314, 5.559], [1.27, 4.131, 7.472], [13.094, 1.5, 2.295], [13.84, 3.738, 7.321], [13.701, 1.814, 5.993], [2.589, 10.14, 9.594], [10.955, 8.13, 0.177], [7.838, 10.502, 5.465], [7.417, 3.947, 6.749], [3.373, 1.596, 2.92], [9.415, 11.843, 12.881], [1.087, 1.072, 12.142], [4.86, 1.447, 6.296], [12.002, 5.671, 2.04], [2.242, 2.407, 8.755], [4.543, 2.241, 8.447], [10.989, 10.436, 11.877], [4.035, 2.968, 4.683], [5.525, 1.941, 0.911]], "Te": [[14.301, 0.026, 0.627], [2.787, 6.911, 4.834], [14.031, 3.94, 14.282], [5.243, 14.825, 2.463], [0.122, 14.214, 10.607], [4.434, 13.809, 6.045], [14.354, 7.744, 7.85], [3.015, 14.788, 13.283], [5.746, 7.874, 2.082], [7.329, 1.582, 5.873], [7.022, 3.679, 1.9], [11.412, 14.821, 3.431], [2.881, 10.989, 3.926], [7.12, 5.804, 5.06], [10.549, 10.249, 1.558], [10.073, 2.695, 0.207], [10.46, 3.553, 4.94], [2.01, 8.029, 0.193], [8.11, 12.956, 11.021], [9.767, 8.827, 5.512], [11.378, 10.805, 9.428], [12.7, 7.095, 11.688], [5.701, 4.454, 8.548], [8.237, 12.461, 6.96], [7.166, 11.565, 3.264], [9.003, 2.245, 10.97], [13.731, 10.876, 4.535], [4.088, 3.716, 12.093], [13.125, 10.701, 13.131], [4.689, 11.544, 0.128], [1.536, 0.211, 3.902], [9.664, 6.425, 1.556], [10.55, 6.294, 8.07], [10.55, 0.147, 7.589], [13.339, 7.329, 0.622], [0.77, 10.516, 0.646], [5.528, 0.45, 9.909], [4.328, 11.961, 9.919], [13.024, 6.863, 4.124], [14.437, 14.432, 6.861], [13.018, 3.05, 9.59], [7.595, 8.974, 9.625], [5.296, 7.841, 12.704], [0.559, 5.148, 11.14], [10.321, 13.526, 14.475], [3.507, 7.739, 9.103], [8.81, 6.29, 12.191], [6.794, 1.146, 13.698], [1.44, 11.178, 7.575], [7.99, 10.062, 13.966]]}}, "run_times": ["melt and quench on a learned NEP in LAMMPS, and an anneal on PET-MAD-S 1.6, 6 runs (100 atoms): 1,025 to 1,046 s each on 4 vCPUs (AMD EPYC).", "r²SCAN+rVV10 relaxation in VASP, 6 runs (100 atoms): 595 to 2,106 s each on 16 vCPUs (AMD EPYC, Intel Xeon).", "r²SCAN response to a field in VASP, 4 runs (100 atoms): 2,416 to 3,603 s each on 16 vCPUs (AMD EPYC).", "r²SCAN+rVV10 force constants in VASP, 4 runs (100 atoms): 618 to 1,037 s each on 16 vCPUs (AMD EPYC, Intel Xeon).", "r²SCAN+rVV10 elastic constants in VASP, 6 runs (100 atoms): 942 to 1,336 s each on 16 vCPUs (AMD EPYC, Intel Xeon).", "HSE06 levels in VASP, 4 runs (100 atoms): 178 to 449 s each on 16 vCPUs (AMD EPYC, Intel Xeon).", "r²SCAN optical spectrum in VASP, 4 runs (100 atoms): 493 to 838 s each on 16 vCPUs (AMD EPYC)."]}